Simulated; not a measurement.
{"series": "Cl in place of Co at the interfaces of CoSi (B20)", "what_changes": "the other material or the faces that meet", "about": "These values are gathered from the members' own records, and the series may have further members that aren't given here. A pair of members is compared in the methods that have both. The methods disagree on it if two put it in opposite orders, each by more than any stated margin, and it's otherwise too close to tell if one is within that margin. Signs are counted likewise. A percentage is null where the mean size is within the margin. Agreement between methods doesn't show that they're right.", "quantities": [{"quantity": "segregation energy, in eV: the guest's lowest form at the interface less its lowest in the bulk, so negative where it's bound", "methods_and_checks": [{"for": ["coincidence interface of B20 CoSi(001) with two sheets of graphene"], "about": "r²SCAN+rVV10 relaxations, from a learned potential's search, with the other methods as single points on those structures, scaled to their own lattices. They're at 0 K, with one guest in a small periodic cell. A guest is kept to its named sort of site, in the bulk too, though it may prefer another. In our tests on 6 cases at interfaces, twice the area moved the lowest segregation energy by 0.04 eV on average (8% of the mean size, and at most 0.11 eV), and the change in the work of separation by 0.07 eV on average (8% of the mean size, and at most 0.18 eV). Harder searches on other potentials found a form over 0.05 eV lower, in the bulk or at the interface, in none of 20 random cases, and on the faces in 4 of 20. None of those tests had a compound wire or SiO2. The perfect crystal's energy, from which a segregation energy counts, is corrected to a cell of 432 sites, by r²SCAN's change there, in every method. Too few measurements could be compared to pass or fail our segregation energies at interfaces. Against the only one, a loosely measured enthalpy at Al's interface with Al₂O₃, r²SCAN bound the guest too weakly, by 57% of the measured size."}, {"for": ["coincidence interface of B20 CoSi(001) with TiN(001)", "coincidence interface of B20 CoSi(001) with N-terminated TiN(111)", "coincidence interface of B20 CoSi(001) with Ru(0001)", "coincidence interface of B20 CoSi(001) with bcc Ta(110)", "coincidence interface of B20 CoSi(001) with Ti(0001)", "coincidence interface of B20 CoSi(001) with Ti-terminated TiN(111)", "coincidence interface of B20 CoSi(001) with Ta-terminated WC-type TaN(0001)", "coincidence interface of B20 CoSi(001) with O-terminated α-quartz SiO2(0001)"], "about": "r²SCAN relaxations, from a learned potential's search, with the other methods as single points on those structures, scaled to their own lattices. They're at 0 K, with one guest in a small periodic cell. A guest is kept to its named sort of site, in the bulk too, though it may prefer another. In our tests on 6 cases at interfaces, twice the area moved the lowest segregation energy by 0.04 eV on average (8% of the mean size, and at most 0.11 eV), and the change in the work of separation by 0.07 eV on average (8% of the mean size, and at most 0.18 eV). Harder searches on other potentials found a form over 0.05 eV lower, in the bulk or at the interface, in none of 20 random cases, and on the faces in 4 of 20. None of those tests had a compound wire or SiO2. The perfect crystal's energy, from which a segregation energy counts, is corrected to a cell of 432 sites, by r²SCAN's change there, in every method. Too few measurements could be compared to pass or fail our segregation energies at interfaces. Against the only one, a loosely measured enthalpy at Al's interface with Al₂O₃, r²SCAN bound the guest too weakly, by 57% of the measured size."}], "members": [{"member": "coincidence interface of B20 CoSi(001) with two sheets of graphene", "note": "r²SCAN gives CoSi moments here that are probably that functional's error, and which have moved its values at such interfaces by up to about 30%. So the other methods are the better guide. In r²SCAN+rVV10, at the interface, the final single point has forces of up to 0.30 eV/Å, so the form may lie somewhat lower. In r²SCAN+rVV10, at the interface, the cell without the guest is magnetic, which may be an artefact.", "r²SCAN+rVV10": -6.0, "rev-vdW-DF2": -5.51, "RPBE+D4": -5.8}, {"member": "coincidence interface of B20 CoSi(001) with TiN(001)", "note": "r²SCAN gives CoSi moments here that are probably that functional's error, and which have moved its values at such interfaces by up to about 30%. So the other methods are the better guide. In r²SCAN, at the interface, the cell without the guest is magnetic, which may be an artefact.", "r²SCAN": -4.15, "PBEsol": -3.93, "RPBE": -3.94}, {"member": "coincidence interface of B20 CoSi(001) with N-terminated TiN(111)", "note": "r²SCAN gives CoSi moments here that are probably that functional's error, and which have moved its values at such interfaces by up to about 30%. So the other methods are the better guide. In r²SCAN, at the interface, the final single point has forces of up to 0.46 eV/Å, so the form may lie somewhat lower. In r²SCAN and RPBE, at the interface, the cell without the guest is magnetic, which may be an artefact.", "r²SCAN": -4.38, "PBEsol": -3.91, "RPBE": -3.98}, {"member": "coincidence interface of B20 CoSi(001) with Ru(0001)", "note": "r²SCAN gives CoSi moments here that are probably that functional's error, and which have moved its values at such interfaces by up to about 30%. So the other methods are the better guide. In r²SCAN, at the interface, the final single point has forces of up to 0.32 eV/Å, so the form may lie somewhat lower. In r²SCAN, at the interface, the cell without the guest is magnetic, which may be an artefact.", "r²SCAN": -3.0, "PBEsol": -2.74, "RPBE": -2.67}, {"member": "coincidence interface of B20 CoSi(001) with bcc Ta(110)", "note": "r²SCAN gives CoSi moments here that are probably that functional's error, and which have moved its values at such interfaces by up to about 30%. So the other methods are the better guide. In r²SCAN, at the interface, the cell without the guest is magnetic, which may be an artefact.", "r²SCAN": -4.24, "PBEsol": -3.98, "RPBE": -3.68}, {"member": "coincidence interface of B20 CoSi(001) with Ti(0001)", "note": "r²SCAN gives CoSi moments here that are probably that functional's error, and which have moved its values at such interfaces by up to about 30%. So the other methods are the better guide. A form at the interface that relaxed about 1.1 eV lower isn't counted, since in it the materials mixed. In r²SCAN, at the interface, the cell without the guest is magnetic, which may be an artefact.", "r²SCAN": -5.93, "PBEsol": -5.6, "RPBE": -5.15}, {"member": "coincidence interface of B20 CoSi(001) with Ti-terminated TiN(111)", "note": "r²SCAN gives CoSi moments here that are probably that functional's error, and which have moved its values at such interfaces by up to about 30%. So the other methods are the better guide. In r²SCAN, at the interface, the cell without the guest is magnetic, which may be an artefact.", "r²SCAN": -3.94, "PBEsol": -3.67, "RPBE": -3.49}, {"member": "coincidence interface of B20 CoSi(001) with Ta-terminated WC-type TaN(0001)", "note": "r²SCAN gives CoSi moments here that are probably that functional's error, and which have moved its values at such interfaces by up to about 30%. So the other methods are the better guide. In r²SCAN, at the interface, the cell without the guest is magnetic, which may be an artefact.", "r²SCAN": -3.18, "PBEsol": -3.02, "RPBE": -2.81}, {"member": "coincidence interface of B20 CoSi(001) with O-terminated α-quartz SiO2(0001)", "note": "r²SCAN gives CoSi moments here that are probably that functional's error, and which have moved its values at such interfaces by up to about 30%. So the other methods are the better guide. In r²SCAN, PBEsol and RPBE, at the interface, the cell without the guest is magnetic, which may be an artefact. The clean interface already has Si on a site of the crystal's Co (0.2 Å from the plane) and Co on a site of the crystal's Si (1.7 Å from the plane). Sites here are named by their atoms in the clean cell. So a guest or vacancy in such an atom's place is really on the other sublattice, and its binding includes that antisite's removal, while the other element in its place restores the crystal's order.", "r²SCAN": -7.16, "PBEsol": -6.67, "RPBE": -6.39}], "agreement": {"margin": 0.05, "all methods": {"on_each_member's_sign": {"agree": 9, "disagree": 0}, "on_each_pair's_order": {"agree": 25, "disagree": 2, "too_close_to_tell": 1}}, "PBEsol against r²SCAN": {"on_each_member's_sign": {"agree": 8, "disagree": 0}, "on_each_pair's_order": {"agree": 25, "disagree": 1, "too_close_to_tell": 2}, "mean_difference": 0.308, "mean_absolute_difference_as_percent_of_the_mean_size": 6.8, "mean_absolute_difference_in_changes_between_members_as_percent_of_their_mean_size": 8.5}, "RPBE against r²SCAN": {"on_each_member's_sign": {"agree": 8, "disagree": 0}, "on_each_pair's_order": {"agree": 26, "disagree": 1, "too_close_to_tell": 1}, "mean_difference": 0.484, "mean_absolute_difference_as_percent_of_the_mean_size": 10.8, "mean_absolute_difference_in_changes_between_members_as_percent_of_their_mean_size": 15.4}}}, {"quantity": "change in the ideal work of separation, in eV for each guest, when the interface is parted into two free faces, with the guest on the face of the wire", "methods_and_checks": [{"for": ["coincidence interface of B20 CoSi(001) with two sheets of graphene"], "about": "r²SCAN+rVV10 relaxations, from a learned potential's search, with the other methods as single points on those structures, scaled to their own lattices. They're at 0 K, with one guest in a small periodic cell. A guest is kept to its named sort of site, in the bulk too, though it may prefer another. In our tests on 6 cases at interfaces, twice the area moved the lowest segregation energy by 0.04 eV on average (8% of the mean size, and at most 0.11 eV), and the change in the work of separation by 0.07 eV on average (8% of the mean size, and at most 0.18 eV). Harder searches on other potentials found a form over 0.05 eV lower, in the bulk or at the interface, in none of 20 random cases, and on the faces in 4 of 20. None of those tests had a compound wire or SiO2. This sort missed its lab check, of the sign of a guest's effect on adhesion. With the guest in the lowest form that counted on either face, r²SCAN (in some cases r²SCAN+rVV10) had the right sign in 12 of 13 cases where it lowers a measured adhesion, and in 6 of 11 where it raises one (3 of 11 before we found values on oxides' faces unsound, and stopped counting them). With the guest kept on the wire's face those were 9 of 13 and 9 of 11. Most of the measurements are loose, and a bare face can be far more reactive than a real one."}, {"for": ["coincidence interface of B20 CoSi(001) with TiN(001)", "coincidence interface of B20 CoSi(001) with N-terminated TiN(111)", "coincidence interface of B20 CoSi(001) with Ru(0001)", "coincidence interface of B20 CoSi(001) with bcc Ta(110)", "coincidence interface of B20 CoSi(001) with Ti(0001)", "coincidence interface of B20 CoSi(001) with Ti-terminated TiN(111)", "coincidence interface of B20 CoSi(001) with Ta-terminated WC-type TaN(0001)", "coincidence interface of B20 CoSi(001) with O-terminated α-quartz SiO2(0001)"], "about": "r²SCAN relaxations, from a learned potential's search, with the other methods as single points on those structures, scaled to their own lattices. They're at 0 K, with one guest in a small periodic cell. A guest is kept to its named sort of site, in the bulk too, though it may prefer another. In our tests on 6 cases at interfaces, twice the area moved the lowest segregation energy by 0.04 eV on average (8% of the mean size, and at most 0.11 eV), and the change in the work of separation by 0.07 eV on average (8% of the mean size, and at most 0.18 eV). Harder searches on other potentials found a form over 0.05 eV lower, in the bulk or at the interface, in none of 20 random cases, and on the faces in 4 of 20. None of those tests had a compound wire or SiO2. This sort missed its lab check, of the sign of a guest's effect on adhesion. With the guest in the lowest form that counted on either face, r²SCAN (in some cases r²SCAN+rVV10) had the right sign in 12 of 13 cases where it lowers a measured adhesion, and in 6 of 11 where it raises one (3 of 11 before we found values on oxides' faces unsound, and stopped counting them). With the guest kept on the wire's face those were 9 of 13 and 9 of 11. Most of the measurements are loose, and a bare face can be far more reactive than a real one."}], "members": [{"member": "coincidence interface of B20 CoSi(001) with two sheets of graphene", "note": "r²SCAN gives CoSi moments here that are probably that functional's error, and which have moved its values at such interfaces by up to about 30%. So the other methods are the better guide. In r²SCAN+rVV10, at the interface, the final single point has forces of up to 0.30 eV/Å, so the form may lie somewhat lower. In r²SCAN+rVV10, at the interface, the cell without the guest is magnetic, which may be an artefact. In r²SCAN+rVV10 and RPBE+D4, on the faces, the cell without the guest is magnetic, which may be an artefact.", "r²SCAN+rVV10": -1.78, "rev-vdW-DF2": -1.53, "RPBE+D4": -1.69}, {"member": "coincidence interface of B20 CoSi(001) with TiN(001)", "note": "r²SCAN gives CoSi moments here that are probably that functional's error, and which have moved its values at such interfaces by up to about 30%. So the other methods are the better guide. In r²SCAN, at the interface, the cell without the guest is magnetic, which may be an artefact. In r²SCAN and RPBE, on the faces, the cell without the guest is magnetic, which may be an artefact.", "r²SCAN": -3.63, "PBEsol": -3.19, "RPBE": -3.31}, {"member": "coincidence interface of B20 CoSi(001) with N-terminated TiN(111)", "note": "r²SCAN gives CoSi moments here that are probably that functional's error, and which have moved its values at such interfaces by up to about 30%. So the other methods are the better guide. In r²SCAN, at the interface, the final single point has forces of up to 0.46 eV/Å, so the form may lie somewhat lower. In r²SCAN and RPBE, at the interface, the cell without the guest is magnetic, which may be an artefact. In r²SCAN and RPBE, on the faces, the cell without the guest is magnetic, which may be an artefact.", "r²SCAN": -3.38, "PBEsol": -3.22, "RPBE": -3.27}, {"member": "coincidence interface of B20 CoSi(001) with Ru(0001)", "note": "r²SCAN gives CoSi moments here that are probably that functional's error, and which have moved its values at such interfaces by up to about 30%. So the other methods are the better guide. In r²SCAN, at the interface, the final single point has forces of up to 0.32 eV/Å, so the form may lie somewhat lower. In r²SCAN, at the interface, the cell without the guest is magnetic, which may be an artefact. In r²SCAN and RPBE, on the faces, the cell without the guest is magnetic, which may be an artefact. The clean CoSi parts more easily within itself, so this isn't where the joint would break, and its own atoms may also gain by staying on the other face.", "r²SCAN": -4.79, "PBEsol": -4.41, "RPBE": -4.61}, {"member": "coincidence interface of B20 CoSi(001) with bcc Ta(110)", "note": "r²SCAN gives CoSi moments here that are probably that functional's error, and which have moved its values at such interfaces by up to about 30%. So the other methods are the better guide. In r²SCAN, at the interface, the cell without the guest is magnetic, which may be an artefact. In r²SCAN and RPBE, on the faces, the cell without the guest is magnetic, which may be an artefact. The clean CoSi parts more easily within itself, so this isn't where the joint would break, and its own atoms may also gain by staying on the other face.", "r²SCAN": -3.53, "PBEsol": -3.14, "RPBE": -3.56}, {"member": "coincidence interface of B20 CoSi(001) with Ti(0001)", "note": "r²SCAN gives CoSi moments here that are probably that functional's error, and which have moved its values at such interfaces by up to about 30%. So the other methods are the better guide. A form at the interface that relaxed about 1.1 eV lower isn't counted, since in it the materials mixed. In r²SCAN, at the interface, the cell without the guest is magnetic, which may be an artefact. In r²SCAN, PBEsol and RPBE, on the faces, the cell without the guest is magnetic, and the guest can change its moments. The clean CoSi parts more easily within itself, so this isn't where the joint would break, and its own atoms may also gain by staying on the other face.", "r²SCAN": -1.85, "PBEsol": -1.52, "RPBE": -2.11}, {"member": "coincidence interface of B20 CoSi(001) with Ti-terminated TiN(111)", "note": "r²SCAN gives CoSi moments here that are probably that functional's error, and which have moved its values at such interfaces by up to about 30%. So the other methods are the better guide. In r²SCAN, at the interface, the cell without the guest is magnetic, which may be an artefact. In r²SCAN, PBEsol and RPBE, on the faces, the cell without the guest is magnetic, and the guest can change its moments. The clean CoSi parts more easily within itself, so this isn't where the joint would break, and its own atoms may also gain by staying on the other face.", "r²SCAN": -3.83, "PBEsol": -3.45, "RPBE": -3.76}, {"member": "coincidence interface of B20 CoSi(001) with Ta-terminated WC-type TaN(0001)", "note": "r²SCAN gives CoSi moments here that are probably that functional's error, and which have moved its values at such interfaces by up to about 30%. So the other methods are the better guide. In r²SCAN, at the interface, the cell without the guest is magnetic, which may be an artefact. In r²SCAN and RPBE, on the faces, the cell without the guest is magnetic, which may be an artefact. The clean CoSi parts more easily within itself, so this isn't where the joint would break, and its own atoms may also gain by staying on the other face.", "r²SCAN": -4.66, "PBEsol": -4.15, "RPBE": -4.51}, {"member": "coincidence interface of B20 CoSi(001) with O-terminated α-quartz SiO2(0001)", "note": "r²SCAN gives CoSi moments here that are probably that functional's error, and which have moved its values at such interfaces by up to about 30%. So the other methods are the better guide. In r²SCAN, PBEsol and RPBE, at the interface, the cell without the guest is magnetic, which may be an artefact. Relaxed again without the guest, the host of the form on the CoSi ends in another form, 0.12 eV below the clean parted cell in r²SCAN. The guest's energies there count from that host. If it takes that form only once the guest has gone, they're too high by as much. A form that counts on the faces moves three or more of the host's atoms by over 0.6 Å in this narrow cell, so its energy may depend on the coverage. In r²SCAN, PBEsol and RPBE, on the faces, the cell without the guest is magnetic, and the guest can change its moments. The clean CoSi parts more easily within itself, so this isn't where the joint would break, and its own atoms may also gain by staying on the other face. So its faces are metastable, and the value of a guest that disturbs them is unsure by up to about 1.7 eV. The bare oxygen-rich face is far more reactive than a real one, and the lowest way of pairing its oxygens wasn't searched for. The clean interface already has Si on a site of the crystal's Co (0.2 Å from the plane) and Co on a site of the crystal's Si (1.7 Å from the plane). Sites here are named by their atoms in the clean cell. So a guest or vacancy in such an atom's place is really on the other sublattice, and its binding includes that antisite's removal, while the other element in its place restores the crystal's order.", "r²SCAN": -1.17, "PBEsol": -0.99, "RPBE": -1.31}], "agreement": {"margin": 0.05, "all methods": {"on_each_member's_sign": {"agree": 9, "disagree": 0}, "on_each_pair's_order": {"agree": 25, "disagree": 2, "too_close_to_tell": 1}}, "PBEsol against r²SCAN": {"on_each_member's_sign": {"agree": 8, "disagree": 0}, "on_each_pair's_order": {"agree": 25, "disagree": 1, "too_close_to_tell": 2}, "mean_difference": 0.346, "mean_absolute_difference_as_percent_of_the_mean_size": 10.3, "mean_absolute_difference_in_changes_between_members_as_percent_of_their_mean_size": 9.6}, "RPBE against r²SCAN": {"on_each_member's_sign": {"agree": 8, "disagree": 0}, "on_each_pair's_order": {"agree": 26, "disagree": 1, "too_close_to_tell": 1}, "mean_difference": 0.05, "mean_absolute_difference_as_percent_of_the_mean_size": 4.7, "mean_absolute_difference_in_changes_between_members_as_percent_of_their_mean_size": 15.3}}}, {"quantity": "change in the ideal work of separation, in eV for each guest, when the interface is parted into two free faces, with the guest on the face of the other material", "methods_and_checks": ["r²SCAN relaxations, from a learned potential's search, with the other methods as single points on those structures, scaled to their own lattices. They're at 0 K, with one guest in a small periodic cell. A guest is kept to its named sort of site, in the bulk too, though it may prefer another. In our tests on 6 cases at interfaces, twice the area moved the lowest segregation energy by 0.04 eV on average (8% of the mean size, and at most 0.11 eV), and the change in the work of separation by 0.07 eV on average (8% of the mean size, and at most 0.18 eV). Harder searches on other potentials found a form over 0.05 eV lower, in the bulk or at the interface, in none of 20 random cases, and on the faces in 4 of 20. None of those tests had a compound wire or SiO2. This sort missed its lab check, of the sign of a guest's effect on adhesion. With the guest in the lowest form that counted on either face, r²SCAN (in some cases r²SCAN+rVV10) had the right sign in 12 of 13 cases where it lowers a measured adhesion, and in 6 of 11 where it raises one (3 of 11 before we found values on oxides' faces unsound, and stopped counting them). With the guest kept on the wire's face those were 9 of 13 and 9 of 11. Most of the measurements are loose, and a bare face can be far more reactive than a real one."], "members": [{"member": "coincidence interface of B20 CoSi(001) with TiN(001)", "note": "r²SCAN gives CoSi moments here that are probably that functional's error, and which have moved its values at such interfaces by up to about 30%. So the other methods are the better guide. In r²SCAN, at the interface, the cell without the guest is magnetic, which may be an artefact. In r²SCAN and RPBE, on the faces, the cell without the guest is magnetic, which may be an artefact.", "r²SCAN": -4.06, "PBEsol": -3.44, "RPBE": -3.63}, {"member": "coincidence interface of B20 CoSi(001) with Ru(0001)", "note": "r²SCAN gives CoSi moments here that are probably that functional's error, and which have moved its values at such interfaces by up to about 30%. So the other methods are the better guide. In r²SCAN, at the interface, the final single point has forces of up to 0.32 eV/Å, so the form may lie somewhat lower. In r²SCAN, at the interface, the cell without the guest is magnetic, which may be an artefact. In r²SCAN and RPBE, on the faces, the cell without the guest is magnetic, which may be an artefact. The clean CoSi parts more easily within itself, so this isn't where the joint would break, and its own atoms may also gain by staying on the other face.", "r²SCAN": -5.09, "PBEsol": -4.98, "RPBE": -4.84}, {"member": "coincidence interface of B20 CoSi(001) with bcc Ta(110)", "note": "r²SCAN gives CoSi moments here that are probably that functional's error, and which have moved its values at such interfaces by up to about 30%. So the other methods are the better guide. In r²SCAN, at the interface, the cell without the guest is magnetic, which may be an artefact. In r²SCAN and RPBE, on the faces, the cell without the guest is magnetic, which may be an artefact. The clean CoSi parts more easily within itself, so this isn't where the joint would break, and its own atoms may also gain by staying on the other face.", "r²SCAN": -4.8, "PBEsol": -4.46, "RPBE": -4.61}, {"member": "coincidence interface of B20 CoSi(001) with Ti(0001)", "note": "r²SCAN gives CoSi moments here that are probably that functional's error, and which have moved its values at such interfaces by up to about 30%. So the other methods are the better guide. A form at the interface that relaxed about 1.1 eV lower isn't counted, since in it the materials mixed. In r²SCAN, at the interface, the cell without the guest is magnetic, which may be an artefact. In r²SCAN, PBEsol and RPBE, on the faces, the cell without the guest is magnetic, and the guest can change its moments. The clean CoSi parts more easily within itself, so this isn't where the joint would break, and its own atoms may also gain by staying on the other face.", "r²SCAN": -3.36, "PBEsol": -3.13, "RPBE": -3.5}, {"member": "coincidence interface of B20 CoSi(001) with Ti-terminated TiN(111)", "note": "r²SCAN gives CoSi moments here that are probably that functional's error, and which have moved its values at such interfaces by up to about 30%. So the other methods are the better guide. In r²SCAN, at the interface, the cell without the guest is magnetic, which may be an artefact. In r²SCAN, PBEsol and RPBE, on the faces, the cell without the guest is magnetic, and the guest can change its moments. The clean CoSi parts more easily within itself, so this isn't where the joint would break, and its own atoms may also gain by staying on the other face.", "r²SCAN": -5.44, "PBEsol": -5.27, "RPBE": -5.3}, {"member": "coincidence interface of B20 CoSi(001) with Ta-terminated WC-type TaN(0001)", "note": "r²SCAN gives CoSi moments here that are probably that functional's error, and which have moved its values at such interfaces by up to about 30%. So the other methods are the better guide. In r²SCAN, at the interface, the cell without the guest is magnetic, which may be an artefact. In r²SCAN and RPBE, on the faces, the cell without the guest is magnetic, which may be an artefact. The clean CoSi parts more easily within itself, so this isn't where the joint would break, and its own atoms may also gain by staying on the other face.", "r²SCAN": -6.12, "PBEsol": -5.76, "RPBE": -5.81}], "agreement": {"margin": 0.05, "all methods": {"on_each_member's_sign": {"agree": 6, "disagree": 0}, "on_each_pair's_order": {"agree": 15, "disagree": 0}}, "PBEsol against r²SCAN": {"on_each_member's_sign": {"agree": 6, "disagree": 0}, "on_each_pair's_order": {"agree": 15, "disagree": 0}, "mean_difference": 0.305, "mean_absolute_difference_as_percent_of_the_mean_size": 6.3, "mean_absolute_difference_in_changes_between_members_as_percent_of_their_mean_size": 17.7}, "RPBE against r²SCAN": {"on_each_member's_sign": {"agree": 6, "disagree": 0}, "on_each_pair's_order": {"agree": 15, "disagree": 0}, "mean_difference": 0.197, "mean_absolute_difference_as_percent_of_the_mean_size": 5.1, "mean_absolute_difference_in_changes_between_members_as_percent_of_their_mean_size": 18.8}}}]}